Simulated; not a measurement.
{"formula": "Rb2PaI2Br4", "space_group": "I4/mmm", "property": "altermagnetism and spin splitting", "method": {"name": "r²SCAN+rVV10", "program": "dft", "known_error": "Its classing of a given order agreed with a second analysis for all 137 antiferromagnets in our tests, so it is as sure as the calculated order and structure."}, "notes": ["These values belong to the calculated collinear order, which may well not be the real one, and another order would have others.", "The values leave out spin–orbit coupling.", "The remaining notes are on the crystal's structure and ground state.", "Few compounds of Pa have been made, so a missing competing phase is likelier than usual.", "A partly filled 5f shell has several states in r²SCAN, and a calculation can end in one that is up to 0.1 eV per atom above the lowest, with another gap and another ranking of the magnetic orders.", "The moments on protactinium are the spins alone, without the orbital moment, which opposes the spin and is usually as large or larger. The real moments on protactinium, and their order, may be quite different, or they may vanish.", "r²SCAN puts the filled 5f levels of protactinium too high and the empty ones too low, so the real gap may be much wider than r²SCAN's, as it was by 1.5 to 2 eV in our tests of three dioxides.", "With spin–orbit coupling a gap in r²SCAN+rVV10 is usually too narrow, so it needn't be nearer the real one than the gap without.", "r²SCAN+rVV10 can choose the wrong magnetic order, or give one to a crystal that really has none."], "caution": "The crystal's structure or ground state is in some doubt; see the notes after the results.", "structure": {"cell": {"a": 7.773, "c": 11.677}, "sites": [["Rb", "4d", 0, 0.5, 0.25], ["Pa", "2a", 0, 0, 0], ["I", "4e", 0, 0, 0.2605], ["Br", "8h", 0.2525, 0.2525, 0]], "relaxed_in": "r²SCAN+rVV10", "starting_structure": "a calculated one from the Alexandria database"}, "values": {"is_altermagnet": false, "largest_spin_moment_within_a_sphere_μB": 0.96}, "ground_state": {"method": "r²SCAN+rVV10", "program": "dft", "energy_above_hull_meV_per_atom": 15, "magnetic_order": "antiferromagnetic", "kind_of_order_is_decided_in_this_method": false}, "notes_on_the_results": {"notes": ["In the calculated order, spins are parallel out to 7.77 Å, and opposed in all of the Pa–Pa pairs at 8.02 Å and in none at 10.99 Å. The real crystal's pattern can be another.", "It isn't an altermagnet, since a translation takes one spin's atoms to the other's, which makes the two spins' bands the same at every k-point. None of the orders that were searched is one.", "The remaining notes are on the crystal's structure and ground state.", "The magnetic order is undecided, since the lowest states are too close to rank with confidence. The spins lie 7.8 Å or more apart and hardly couple, so they would be paramagnetic at all but the lowest temperatures.", "The gap depends on the order: in r²SCAN+rVV10 and on the same k-points, another state, with a net moment of 1.0 μB per formula unit, has a gap that is 0.08 eV narrower."]}}